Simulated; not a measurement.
{"property": "binding of a point defect to a dislocation", "host": "SiC", "host_structure": "zinc-blende", "dislocation": "30° Shockley partial", "burgers_vector": "1/6⟨112⟩, 1.78 Å long", "line": "⟨110⟩", "glide_plane": "{111}", "core": "C core", "form": "glide set, with its core atoms paired along the line", "defect": "F in place of C", "series": ["Substitutes for C, and its vacancy, at the 30° Shockley partial (C core) in 3C-SiC, by defect", "F in place of C at the dislocations of 3C-SiC, by dislocation"], "definition": "The defect's energy in the perfect crystal less that at its best place found at the core, each over the same cell without it, so that a positive value means attraction. The defect is defined by the atoms added and removed, and may take any shape. The main value has the Fermi level at the middle of each method's own gap, and on each side the charge that HSE06 makes stable there, among those found. The cores' own bands keep their filling.", "cell": "A periodic cell of 576 atoms, 12.3 Å long along the line, has two straight dislocations of opposite sign, joined by a ribbon of intrinsic stacking fault. Each lies 15 Å from the nearest other, and the cell was strained to cancel its mean stress, except along the line. The two cores are chemically unlike. One dislocation takes the defect.", "method": "Plane-wave PAW DFT in our DFT code, at 0 K, with no vibrations or spin–orbit coupling. Every run has a cutoff of 330 eV (the middle of its fade, and below the program's default for many elements) and Gaussian smearing of 0.01 eV. r²SCAN relaxed the structures, at its own lattice. The values in HSE06 and a dielectric-dependent r²SCAN hybrid (15.3% exact exchange, which is 1/ε∞ in r²SCAN) are single points on those. Each supercell's energy follows our DFT code's search for lower electronic states, magnetic ones included. The reference is a perfect supercell of 576 atoms with the same length along the line. Forces are under 0.02 eV/Å, at the k-point (¼, ¼, ¼). Charged cells have Kumagai and Oba's correction, with r²SCAN's static permittivity (a mean of 9.8), and the two cells are aligned by the potential at the atoms farthest from the cores. A charge counts only where our own test finds its carriers bound to the defect, and not spread through the cell or along a core. A carrier that only a hybrid's own relaxation would trap is missed.", "search": "At the core the learned potential PET-MAD made 62 relaxations, from unlike sites and from random leaps. At each charge of the main search another learned potential relaxed 42 starts. DFT relaxed 17 structures: the lowest of those and some sites picked for their strain or bonding, and at other charges its own lowest and some with a bond opened. The perfect crystal was searched likewise, with 13 in DFT.", "known_errors": "This kind of calculation missed its small check against measurements. In Si, r²SCAN binds neutral O 44% and neutral B 90% more strongly than measured, and neutral Au 53% more weakly, though measurements average over sites. A weaker check of sites, mostly against images of nitride alloys, passed with 9 of 10: in eight cases in GaN, AlN and diamond (four from one experiment) r²SCAN puts the solute on the observed side of the core, as its size alone would, and in GaN it picks the dislocation that gathers more Al, but not the one that gathers more Mg. Binding energies in other hosts, and the charge levels, are unchecked. In 15 repeats, a cell with 1.8 times the atoms changed r²SCAN's binding by 0.025 eV (3%) on average, and by up to 0.08 eV (20%) for a charged dopant in GaAs. In 5, a longer line changed it by 0.016 eV (1%) on average. In 29 random cases, two searches from different seeds, one twice as wide and neither with exchanges of atoms, gave main values within 0.05 eV in 25. For a vacancy and an interstitial in SiC they differed by 0.6 and 0.7 eV (19 and 66%). In 6 cases the energy at some charge differed by over 0.1 eV, so the other charges and the levels are less sure. On 67 bindings in 14 semiconductors, r²SCAN in VASP differed by 0.024 eV (2%) on average, and at most by 0.18 eV (43%), for Cu in InP. That leaves out five in which VASP ended in another spin state, and those in which it gave no value. In 58 tests of r²SCAN, PBEsol and RPBE on small cells, these settings gave forces within 0.5% of those at 600 eV with the default cores.", "doubts": ["Some of these results are doubtful; see the notes after them."], "charge": {"at_the_core": 1, "in_the_perfect_crystal": 2}, "binding_energy_eV": {"r²SCAN": 3.44, "HSE06": 3.17, "dielectric-dependent r²SCAN hybrid": 3.53}, "agreement": "All find attraction. They span 0.36 eV, or 11% of their mean size.", "by_charge": {"+3": {"r²SCAN at the core": "not calculated", "r²SCAN in the perfect crystal": "2 Si at 1.86–2.31 Å, 0.0 μB"}, "+2": {"r²SCAN at the core": "3 Si at 1.88–2.24 Å, 1.0 μB", "r²SCAN in the perfect crystal": "1 Si at 1.79 Å, 1.0 μB", "binding_eV": {"r²SCAN": 3.19, "HSE06": 3.03}}, "+1": {"r²SCAN at the core": "3 Si at 1.88–2.26 Å, 0.0 μB", "r²SCAN in the perfect crystal": "2 Si at 1.78–1.79 Å, 0.0 μB", "binding_eV": {"r²SCAN": 3.45, "HSE06": 3.29}}, "0": {"r²SCAN at the core": "3 Si at 1.86–2.31 Å, 1.0 μB", "r²SCAN in the perfect crystal": "leaves electrons in a band"}, "−1": {"r²SCAN at the core": "2 Si at 1.79–1.83 Å, 0.0 μB, but not stable while the clean core is neutral, so the core itself may hold these carriers", "r²SCAN in the perfect crystal": "leaves electrons in a band"}, "−3": {"r²SCAN at the core": "leaves electrons in a band", "r²SCAN in the perfect crystal": "not calculated"}}, "charge_levels": {"about": "Transitions between the charges that count, in eV above the perfect crystal's valence edge, so with no shallow, hydrogen-like ones. HSE06 has only the charges that r²SCAN makes stable, or nearly so, in or near its gap, at the core or in the crystal. The core's are given only within the window in which the clean core stays neutral, as judged by the clean array's bands and by opening a bond to trap two carriers.", "r²SCAN": {"crystal's_gap": 1.72, "in_the_perfect_crystal": {"+3/+2": 0.66, "+2/+1": 0.87}, "window": [0.49, 1.72], "at_the_core": {"+2/+1": 0.61, "+1/0": 1.42}, "binding_eV_with_the_Fermi_level_at_the_window's_ends": [3.01, 3.74]}, "HSE06": {"crystal's_gap": 2.23, "in_the_perfect_crystal": {"+3/+2": 1.09, "+2/+1": 1.24}, "window": [0.53, 2.23], "at_the_core": {"+2/+1": 0.97, "+1/0": 2.14}, "binding_eV_with_the_Fermi_level_at_the_window's_ends": [2.46, 3.38]}}, "by_place": {"about": "r²SCAN's binding at each unlike place that it relaxed, with the charge +1 there and in the perfect crystal.", "columns": ["x from the core's middle (Å)", "y", "the clean site's volume (% over the crystal's)", "nearest atoms", "binding (eV)"], "rows": [[0.0, -0.6, -4.2, "3 Si at 1.88–2.26 Å", 3.45], [-0.3, -0.6, -3.5, "3 Si at 1.86–2.27 Å", 3.44], [-0.3, -0.6, -4.2, "3 Si at 1.90–2.25 Å", 3.25], [-2.0, 1.7, 7.1, "2 Si at 1.75–1.78 Å", 1.55], [7.2, 6.7, 0.2, "2 Si at 1.78–1.79 Å", -0.08, "between the dislocations"], [0.6, -3.2, -6.5, "2 Si at 1.83–1.87 Å", -0.29]]}, "structures_in_r²SCAN": {"about": "Of the main states. Atoms are given in Å from the guest, with z along the line, and at the core y normal to {111}. The crystal's nearest neighbours are 1.89 Å apart. A Löwdin charge depends on its basis, and suits only a comparison of the two places.", "clean_core": {"period_ang": 6.16, "in_6.16_ang_of_line": {"rings_of_3_4_5_or_7_atoms": {"5": 3}, "atoms_without_their_four_usual_neighbours": {"C bonded to 1 C and 3 Si": 2}}, "shortest_and_longest_bonds_ang": {"Si–C": [1.81, 1.98], "C–C": [1.74, 1.74]}, "least_and_greatest_bond_angle_deg": [89, 128]}, "at_the_core": {"ang_from_the_core's_middle": 0.6, "side": "the extra half-plane's (compressed)", "clean_site's_Voronoi_volume_percent_over_the_crystal's": -4.2, "clean_site's_neighbours": {"C": 1, "Si": 3}, "electron's_potential_energy_at_the_clean_site_over_the_far_atoms'_eV": -0.61, "nearest_atoms": "3 Si at 1.88–2.26 Å", "ang_off_its_site": 0.87, "host_atoms_that_moved_over_0.3_bonds": 1, "Lowdin_charge_e": -0.4, "moment_added_to_the_cell_muB": 0.0, "charge_correction_eV": 0.09, "atoms": ["F 0.00 0.00 0.00", "Si 1.64 0.89 -0.17", "Si -0.12 -1.90 0.16", "Si -1.97 0.95 0.57", "C 2.37 0.23 1.40", "C -2.55 0.24 -1.08", "C 0.72 -2.28 -1.43", "C 2.37 0.22 -1.70", "C 0.74 -2.32 1.68", "C -1.89 -2.28 0.31", "C 1.25 2.68 -0.43", "C -0.17 0.12 3.15", "C -1.51 2.72 0.78", "Si -1.69 0.86 -2.71", "Si 2.48 -1.66 1.54", "Si 2.49 -1.66 -1.55", "Si 1.42 0.85 2.95"]}, "in_the_perfect_crystal": {"nearest_atoms": "1 Si at 1.79 Å", "ang_off_its_site": 0.31, "host_atoms_that_moved_over_0.3_bonds": 0, "Lowdin_charge_e": -0.43, "moment_added_to_the_cell_muB": 1.0, "guest's_Hirshfeld_moment_muB": 0.05, "charge_correction_eV": 0.4, "atoms": ["F 0.00 0.00 0.00", "Si -0.84 0.59 -1.46", "Si -0.90 0.64 2.07", "Si 2.25 0.64 0.25", "Si 0.15 -2.33 0.25", "C -0.74 2.42 -1.29", "C 0.15 -0.11 -2.83", "C -2.53 -0.11 -1.29", "C -0.74 2.43 1.79", "C -2.54 -0.11 1.79", "C 1.93 2.43 0.25", "C -1.65 -2.63 0.25", "C 2.83 -0.11 -1.30", "C 1.05 -2.63 -1.30", "C 0.16 -0.11 3.34", "C 2.82 -0.11 1.81", "C 1.05 -2.62 1.81"]}}, "notes_on_the_results": {"doubts": ["Our DFT code warned of replaced_spins in r²SCAN."]}, "run_times": ["r²SCAN relaxation of the host alone in the dipole's cell, with a search for lower electronic states, in our DFT code (576 atoms): 290 s on 16 vCPUs (AMD EPYC).", "a search of a defect's sites and shapes, with the learned potential PET-MAD, 2 runs (576 atoms): 407 to 412 s each on 16 vCPUs (AMD EPYC, Intel Xeon).", "r²SCAN relaxation of the defect in the dipole's cell, with a search for lower electronic states, in our DFT code, 17 runs (576 atoms): 20 to 51 s each on one H100.", "relaxations with a learned potential, and not DFT, 10 runs (576 atoms): 4 to 19 s each on one shared H100.", "r²SCAN relaxation of the host after the guest has left, in the dipole's cell, with a search for lower electronic states, in our DFT code, 5 runs (576 atoms): 20 to 23 s each on one H100.", "HSE06 single point of the defect in the dipole's cell, with a search for lower electronic states, in our DFT code, 4 runs (576 atoms): 30 to 32 s each on one H100.", "HSE06 single point of the host alone in the dipole's cell, with a search for lower electronic states, in our DFT code (576 atoms): 27 s on one H200.", "r²SCAN relaxation of carriers that the clean core traps, in the dipole's cell, with a search for lower electronic states, in our DFT code, 2 runs (576 atoms): 24 to 25 s each on one H100.", "HSE06 single point of carriers that the clean core traps, in the dipole's cell, with a search for lower electronic states, in our DFT code (576 atoms): 36 s on one H100.", "dielectric-dependent r²SCAN hybrid single point of the defect in the dipole's cell, with a search for lower electronic states, in our DFT code (576 atoms): 39 s on one H100.", "dielectric-dependent r²SCAN hybrid single point of the host alone in the dipole's cell, with a search for lower electronic states, in our DFT code (576 atoms): 38 s on one H200.", "r²SCAN relaxation of the host alone in the perfect supercell, with a search for lower electronic states, in our DFT code (576 atoms): 245 s on 16 vCPUs (AMD EPYC).", "r²SCAN relaxation of the defect in the perfect supercell, with a search for lower electronic states, in our DFT code, 13 runs (576 atoms): 19 to 47 s each on one H100.", "HSE06 single point of the defect in the perfect supercell, with a search for lower electronic states, in our DFT code, 3 runs (576 atoms): 30 to 32 s each on one H100.", "HSE06 single point of the host alone in the perfect supercell, with a search for lower electronic states, in our DFT code (576 atoms): 29 s on one H200.", "dielectric-dependent r²SCAN hybrid single point of the defect in the perfect supercell, with a search for lower electronic states, in our DFT code (576 atoms): 40 s on one H100.", "dielectric-dependent r²SCAN hybrid single point of the host alone in the perfect supercell, with a search for lower electronic states, in our DFT code (576 atoms): 36 s on one H200."]}